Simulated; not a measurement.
{"material": "amorphous Ta₄₄Ti₃₀Si₂₁La₅ oxide", "family": "optical oxide films and glasses", "design": {"base": "Ta", "second": "La", "second_percent": 5, "third": "Ti", "third_percent": 30, "fourth": "Si", "fourth_percent": 21}, "nominal_atomic_percent": {"La": 1.56, "O": 68.7, "Si": 6.57, "Ta": 13.77, "Ti": 9.39}, "method": "One cell of this glass, which learned potentials quenched from the melt and DFT then relaxed. One cell's values scatter about the glass's. Springs kept the hot anions from pairing. So fast a quench leaves more disorder than a real glass has, and the composition may really crystallise or unmix. VASP then calculated the cells in r²SCAN+rVV10 at one k-point, without spin. A cell counts as relaxed if no force is over 0.15 eV/Å. A learned potential proposes how the ions follow a strain or a field, and directions in which it slides are pinned. That can leave one cell's modulus a fifth too high. The moduli are Voigt's averages, an upper bound. Neighbours are counted within 1.32 times the cation's usual distance to its three nearest anions, and their means are over the cations. The mean bond length averages each kind of bond's median. The formation energy is from the elements' crystals and molecules, whose runs had their own cutoff and k-meshes, with no correction. The electrons' responses are plain r²SCAN's. The spectrum is of independent electrons on a finer mesh, with the empty bands raised by HSE06's shift. Tauc's line is fitted where α is 30,000 to 200,000 per cm, and no gap is given where it ends well below the cells' lowest transitions. The index is at 633 nm, from ε∞ in a finite field, with that spectrum's dispersion.", "check_against_measurements": {"summary": "Against measurements on dense films and bulk glasses of oxides and oxynitrides, this method's mean error, and its root-mean-square error in a change, were: density 1% low and 5% (45 cases); Young's modulus 18% low and 21% (29 cases); index 1% high and 3% (34 cases); dielectric constant κ 3% low and 37% (76 cases); Tauc gap 13% low and 23% (31 cases, and 1 with no value). Over amorphous materials of all sorts, they were 1% high and 2% for 50 bond lengths, and 1% high and 13% for 53 coordination numbers. No formation energy or thermal conductivity was compared.", "properties": {"density": {"bar": "met", "least_change_taken_as_resolved": "12%"}, "Young's modulus": {"bar": "missed, with an error in a change of 21% (23% among films), against a bar of 11% and 64% for predicting no change", "least_change_taken_as_resolved": "26%"}, "refractive index": {"bar": "missed, with an error in a change of 4.1% among films, against a bar of 3.5% and 19% for predicting no change", "least_change_taken_as_resolved": "7%"}, "dielectric constant κ": {"bar": "missed, with an error in a change of 37% (45% among films), against a bar of 15% and 90% for predicting no change", "least_change_taken_as_resolved": "57%"}, "Tauc gap": {"bar": "missed, with an error in a change of 23%, against a bar of 9% and 39% for predicting no change", "least_change_taken_as_resolved": "26%"}, "mean bond length": {"bar": "missed, with an error in a change of 2.7% among films, against a bar of 2% and 22% for predicting no change", "least_change_taken_as_resolved": "4%"}, "mean coordination number": {"bar": "missed, with an error in a change of 13% (15% among films), against a bar of 10% and 69% for predicting no change", "least_change_taken_as_resolved": "17%"}}}, "atoms_in_the_cell": {"La": 1, "O": 66, "Si": 7, "Ta": 13, "Ti": 9}, "density_g_per_cm3": 5.495, "youngs_modulus_gpa": 79.564, "mean_coordination": 5.067, "mean_bond_length_angstrom": 1.895, "formation_energy_ev_per_atom": -3.122, "static_dielectric_constant": 22.925, "refractive_index": 2.049, "tauc_gap_ev": 4.616, "bulk_modulus_gpa": 54.934, "shear_modulus_gpa": 31.608, "electronic_dielectric_constant": 4.03, "hse06_gap_between_levels_at_gamma_ev": 4.529, "failures": [], "structure_from_the_learned_potential": {"cubic_cell_side_angstrom": 10.858, "positions_angstrom": {"La": [[5.596, 0.278, 6.324]], "O": [[2.204, 2.403, 4.693], [10.518, 1.517, 5.269], [5.833, 1.904, 1.353], [2.194, 5.082, 4.217], [7.18, 9.378, 9.532], [5.043, 3.702, 6.118], [10.109, 2.121, 8.316], [6.521, 5.129, 3.275], [10.341, 6.001, 10.274], [2.161, 10.683, 9.475], [6.053, 1.771, 4.297], [0.217, 1.268, 2.647], [8.394, 4.187, 8.496], [2.18, 8.458, 6.613], [3.153, 5.676, 9.214], [6.118, 7.717, 7.391], [1.56, 1.874, 7.437], [3.379, 1.509, 0.402], [0.858, 8.249, 2.187], [5.327, 10.266, 3.236], [0.646, 1.745, 10.568], [2.295, 4.387, 6.8], [8.704, 5.754, 1.719], [8.886, 8.199, 0.281], [0.636, 10.472, 7.126], [7.705, 7.543, 4.059], [0.38, 5.697, 2.414], [8.092, 5.879, 6.665], [9.474, 5.723, 4.383], [1.994, 6.568, 0.337], [7.627, 6.547, 9.325], [6.675, 2.968, 9.88], [1.691, 7.365, 4.582], [10.242, 4.22, 6.342], [4.601, 8.847, 5.656], [3.567, 6.105, 2.105], [7.856, 3.729, 5.172], [5.856, 5.133, 8.104], [4.288, 3.641, 3.536], [4.439, 9.011, 9.079], [1.933, 10.687, 1.679], [4.101, 3.097, 8.758], [9.827, 8.31, 6.487], [5.049, 0.683, 9.54], [1.32, 10.263, 4.388], [10.012, 10.305, 1.147], [7.293, 10.347, 1.31], [0.85, 4.33, 9.048], [5.695, 7.708, 2.531], [2.056, 3.245, 2.232], [10.073, 10.266, 9.325], [9.762, 3.631, 2.924], [4.397, 4.135, 0.342], [5.33, 6.951, 10.612], [0.857, 6.457, 7.376], [3.322, 8.557, 3.232], [3.212, 0.066, 5.819], [8.386, 1.099, 10.245], [9.702, 9.648, 3.822], [8.277, 1.198, 3.14], [7.469, 9.987, 5.64], [3.814, 6.418, 6.718], [0.873, 8.116, 9.16], [4.355, 9.454, 0.913], [7.224, 1.498, 7.477], [5.555, 6.524, 5.002]], "Si": [[4.679, 8.985, 2.423], [8.913, 4.869, 5.666], [2.696, 3.61, 3.698], [6.379, 6.704, 3.609], [5.041, 7.407, 6.241], [9.745, 5.238, 2.843], [7.45, 5.447, 8.12]], "Ta": [[8.165, 2.298, 8.794], [1.7, 1.649, 1.226], [1.172, 6.242, 9.471], [6.558, 0.72, 2.521], [8.684, 8.779, 5.074], [5.944, 3.657, 4.516], [8.561, 10.102, 10.707], [3.884, 5.894, 0.193], [0.321, 9.985, 2.527], [0.538, 0.629, 8.892], [1.9, 6.731, 2.773], [1.452, 0.956, 5.691], [4.99, 2.442, 10.407]], "Ti": [[3.843, 10.332, 10.185], [2.087, 6.123, 6.054], [4.167, 4.488, 7.677], [0.563, 8.556, 7.437], [0.599, 3.543, 7.521], [9.771, 2.015, 3.666], [6.006, 8.07, 9.21], [8.765, 6.506, 0.031], [2.802, 9.183, 5.039]]}}, "structure_relaxed_by_dft": {"cubic_cell_side_angstrom": 10.805, "positions_angstrom": {"La": [[5.539, 0.232, 6.466]], "O": [[2.187, 2.406, 4.688], [10.454, 1.521, 5.276], [5.836, 1.913, 1.348], [2.162, 5.08, 4.205], [7.144, 9.363, 9.414], [5.011, 3.659, 6.125], [10.078, 2.135, 8.264], [6.518, 5.06, 3.211], [10.287, 5.966, 10.283], [2.179, 10.632, 9.368], [6.019, 1.751, 4.291], [0.219, 1.266, 2.645], [8.386, 4.22, 8.442], [2.132, 8.38, 6.583], [3.15, 5.676, 9.2], [6.142, 7.695, 7.276], [1.575, 1.878, 7.418], [3.403, 1.446, 0.393], [0.795, 8.178, 2.177], [5.245, 10.205, 3.171], [0.658, 1.714, 10.521], [2.303, 4.391, 6.783], [8.621, 5.781, 1.733], [8.832, 8.17, 0.262], [0.641, 10.424, 7.08], [7.615, 7.495, 4.076], [0.381, 5.628, 2.363], [8.07, 5.901, 6.598], [9.449, 5.742, 4.347], [2.018, 6.541, 0.403], [7.624, 6.586, 9.225], [6.657, 2.998, 9.832], [1.652, 7.349, 4.557], [10.233, 4.24, 6.284], [4.568, 8.766, 5.571], [3.6, 6.042, 2.126], [7.827, 3.726, 5.171], [5.834, 5.154, 8.057], [4.267, 3.649, 3.54], [4.437, 8.969, 8.924], [1.92, 10.595, 1.694], [4.063, 3.093, 8.737], [9.732, 8.256, 6.567], [5.046, 0.685, 9.401], [1.319, 10.217, 4.361], [9.927, 10.268, 1.158], [7.22, 10.293, 1.272], [0.861, 4.305, 9.043], [5.669, 7.65, 2.476], [2.066, 3.225, 2.214], [10.031, 10.189, 9.246], [9.638, 3.614, 2.909], [4.41, 4.111, 0.351], [5.372, 6.933, 10.55], [0.828, 6.417, 7.394], [3.27, 8.475, 3.169], [3.2, 0.041, 5.804], [8.367, 1.121, 10.185], [9.663, 9.532, 3.876], [8.256, 1.108, 3.168], [7.4, 9.95, 5.638], [3.787, 6.405, 6.709], [0.893, 8.083, 9.182], [4.305, 9.351, 0.837], [7.201, 1.536, 7.419], [5.481, 6.403, 4.936]], "Si": [[4.632, 8.913, 2.359], [8.895, 4.871, 5.622], [2.674, 3.607, 3.688], [6.335, 6.631, 3.552], [5.028, 7.339, 6.172], [9.686, 5.221, 2.811], [7.424, 5.466, 8.048]], "Ta": [[8.136, 2.333, 8.743], [1.713, 1.608, 1.238], [1.178, 6.214, 9.48], [6.511, 0.711, 2.54], [8.599, 8.7, 5.124], [5.92, 3.639, 4.508], [8.509, 10.069, 10.65], [3.921, 5.876, 0.208], [0.288, 9.91, 2.546], [0.525, 0.656, 8.843], [1.904, 6.673, 2.73], [1.447, 0.945, 5.676], [4.976, 2.42, 10.357]], "Ti": [[3.836, 10.268, 10.063], [2.04, 6.164, 6.045], [4.141, 4.47, 7.63], [0.522, 8.537, 7.466], [0.638, 3.569, 7.483], [9.713, 1.998, 3.668], [6.01, 8.024, 9.115], [8.695, 6.478, 0.032], [2.77, 9.103, 4.998]]}}, "run_times": ["melt and quench on the learned potential PET-MAD-S 1.6 (with VASP's single points, to correct its pressure), 6 runs (96 to 102 atoms): 5,563 to 8,543 s each on 4 vCPUs (AMD EPYC, Intel Xeon).", "r²SCAN+rVV10 relaxation in VASP, 6 runs (96 to 102 atoms): 880 to 2,729 s each on 16 vCPUs (AMD EPYC).", "r²SCAN response to a field in VASP, 4 runs (96 to 102 atoms): 1,698 to 3,211 s each on 16 vCPUs (AMD EPYC, Intel Xeon).", "r²SCAN+rVV10 force constants in VASP, 4 runs (96 to 102 atoms): 815 to 1,132 s each on 16 vCPUs (AMD EPYC, Intel Xeon).", "r²SCAN+rVV10 elastic constants in VASP, 6 runs (96 to 102 atoms): 1,211 to 3,694 s each on 16 vCPUs (AMD EPYC).", "HSE06 levels in VASP, 4 runs (96 to 102 atoms): 177 to 398 s each on 16 vCPUs (AMD EPYC, Intel Xeon).", "r²SCAN optical spectrum in VASP, 4 runs (96 to 102 atoms): 564 to 1,026 s each on 16 vCPUs (AMD EPYC, Intel Xeon).", "r²SCAN response to a field in VASP (again, by damped steps, as the Born charges had missed their sum rule) (102 atoms): 4,417 s on 16 vCPUs (AMD EPYC)."]}